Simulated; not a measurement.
{"formula": "Cs3Na2CuAs2", "space_group": "P6_3/mmc", "property": "effective masses", "method": {"name": "r²SCAN+rVV10 without spin–orbit coupling or phonons, as the bare bands' conductivity masses, averaged over each edge's carriers at 300 K", "program": "The DFT code and BoltzTraP2 26.3.1", "known_error": "In our tests against HSE06 with spin–orbit coupling, r²SCAN's mean masses were 8% off for the electrons of 12 semiconductors and 13% off for the holes of nine, which were mostly too light."}, "notes": ["A carrier's mass is the harmonic mean over directions.", "The distance to the next band is the least at one k-point, among the states within 0.1 eV of the edge.", "Spin–orbit coupling splits a degenerate valence top, and can make the holes' density-of-states mass lighter."], "caution": "The crystal's structure or ground state is in some doubt; see the notes after the results.", "structure": {"cell": {"a": 5.558, "c": 20.328}, "sites": [["Cs", "2c", "1/3", "2/3", 0.25], ["Cs", "4f", "1/3", "2/3", 0.0512], ["Na", "4e", 0, 0, 0.1524], ["Cu", "2d", "1/3", "2/3", 0.75], ["As", "4f", "1/3", "2/3", 0.6363]], "relaxed_in": "r²SCAN+rVV10", "starting_structure": "a calculated one, made by putting other elements into a structure from the Materials Project or the Crystallography Open Database and relaxing it with the learned potential PET-OMat"}, "values": {"electron_mass_mₑ": 0.27, "electron_masses_by_direction_mₑ": {"in the ab plane": 0.25, "along c": 0.31}, "electron_density_of_states_mass_mₑ": 0.26, "effective_density_of_conduction_states_at_300_K_per_cm3": 3.4e+18, "conduction_bottom_at": "Γ", "distance_to_the_next_conduction_band_eV": 0.39, "hole_mass_mₑ": 2.1, "hole_masses_by_direction_mₑ": {"in the ab plane": 4.8, "along c": 1.0}, "hole_density_of_states_mass_mₑ": 4.8, "effective_density_of_valence_states_at_300_K_per_cm3": 2.7e+20, "valence_top_at": "Γ", "distance_to_the_next_valence_band_eV": 0.0}, "ground_state": {"method": "r²SCAN+rVV10", "program": "dft", "energy_above_hull_meV_per_atom": 41, "magnetic_order": "none"}, "notes_on_the_results": {"notes": ["Two bands meet at the valence top, to within 5 meV.", "The remaining notes are on the crystal's structure and ground state.", "At its size, the gap in r²SCAN+rVV10 is typically 20 to 40% too narrow, by our tests, and can be under half the real one."]}, "run_times": {"this_property": ["r²SCAN+rVV10 single point with band energies, 6 runs (16 atoms, 72 k-points): from 21 s (bands at 20 k-points) to 1.8 min (bands at 320 k-points) on 16 vCPUs (Intel Xeon), summing to 4.6 min.", "BoltzTraP2, band interpolation and Boltzmann transport (16 atoms, 6 bands, 508 irreducible k-points): 7 s on 4 vCPUs (AMD EPYC).", "Together these used 74 vCPU-minutes."]}}